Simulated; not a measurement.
{"material": "amorphous B₀.₇La₀.₃O₁.₅ on monolayer WSe₂", "family": "amorphous insulators on monolayer channels", "design": {"channel": "WSe2", "host": "B", "guest": "La", "share": 0.3, "nitrogen": 0}, "what": "one periodic stack of amorphous B₀.₇La₀.₃O₁.₅ and monolayer WSe₂, with two interfaces", "formula": "La16W12B38H8O85Se24", "method": "A stack is periodic, with one perfect trigonal prismatic sheet of 12 formula units between the two faces of a film of the insulator. The film was melted and quenched alone by the learned potential PET-MAD, with every mass set to 25 u, and four hydrogens on each face, which extra anions balance (two H₂O in an oxide). Restraints kept it within 21 Å, the anions apart, and each hydrogen on an anion near its face. That potential, with D3's dispersion, laid the sheet on the film and set the stack's height. Then r²SCAN+rVV10 relaxed its atoms for up to about eight steps at Γ, and r²SCAN at one other k-point lined up the sheet and the film's middle by the potentials at their atoms. The insulator's edges are medians over 6 cells of the glass alone, which PET-MAD quenched and r²SCAN relaxed. They are from PBE0 with 1/ε∞ of exact exchange, in one snapshot of PET-MAD's zero-point and 300 K vibrations. The sheet is cut from the 2H crystal, as r²SCAN+rVV10 relaxes that. Its edges are the free sheet's in HSE06, each moved as spin–orbit coupling moves r²SCAN's. The code is our DFT code, but for the crystal, the spin–orbit shifts and the glass's ε∞, which are VASP's.", "check_against_measurements": {"summary": "This method failed its check, against 20 barriers for holes by photoemission on MoS₂ and WS₂ of one or more layers. A change of insulator was 1.31 eV off (root mean square), where 0.5 was allowed and predicting no change gives 1.28. The values were 1.0 eV off, and the worst, one each of TiO₂ and ZnO, 2.5 eV. Three changes of channel on silica were 0.95 eV off, against 0.57. Six conduction edges by internal photoemission were from 0.4 eV too low to 1.4 eV too high. These figures are from before hydrogen was tethered to the anions in the melt. The channel's gap, which the barrier for electrons subtracts, is unchecked, as are the density, the permittivity and the bonds.", "properties": {}}, "caveats": ["The barriers rest on the dipoles of the film's faces, which the potential and the assumed amount of hydrogen set, and the standard errors leave that out. The potential feels no long-range field, and nothing keeps a film unpolarised. So a stack's barriers are for the film's middle, between faces whose own can differ by 2 eV. An insulator that is grown on a sheet may meet it quite differently, and its screening of the sheet's gap isn't included.", "A stack has a gap if r²SCAN gives it over 0.3 eV at its one k-point. The others are averaged in, and the mean is unsound if they are the majority.", "By our own rule, a cell is partly crystallised if its cations' strongest Bragg peak is over half a perfect crystal's. Glassy ones have 0.15 to 0.4 of it, and some lie between.", "The hybrid's gaps of these glasses can miss those of real films by about 2 eV either way. Silica's is 9.9 eV against a measured 8.9 (Afanas'ev and Stesmans, 2000).", "The quick quench leaves defects in some films, such as molecules of water, or silicon with under four anions."], "this_stack": {"electron_barrier_ev": 2.555, "hole_barrier_ev": 3.277, "r2scan_gap_at_one_k_point_ev": 2.301}, "mean_of_all_stacks": {"electron_barrier_ev": 2.69, "hole_barrier_ev": 3.142, "percent_with_a_gap": 100.0}, "partly_crystallised": false, "strongest_bragg_peak_of_the_cations": 0.208, "closest_pair_across_without_hydrogen": {"atoms": "Se–B", "angstrom": 2.85}, "hydrogens_on_no_anion": 0, "oxygens_with_two_or_more_hydrogens": 0, "quench_ps": 15.3, "structure_from_learned_potential": {"lattice_angstrom": [[11.424, 0.0, 0.0], [-5.712, 9.894, 0.0], [0.0, 0.0, 25.781]], "sites_fractional": [["W", 0.1789, 0.6633, 0.0722], ["Se", 0.8457, 0.3297, 0.0081], ["Se", 0.8444, 0.3293, 0.137], ["W", 0.3462, 0.996, 0.0712], ["Se", 0.0121, 0.6628, 0.0077], ["Se", 0.0124, 0.663, 0.1372], ["W", 0.1785, 0.1633, 0.0718], ["Se", 0.8455, 0.83, 0.0101], ["Se", 0.8457, 0.8301, 0.1373], ["W", 0.3452, 0.4972, 0.0723], ["Se", 0.011, 0.1628, 0.0079], ["Se", 0.0128, 0.1634, 0.137], ["W", 0.5116, 0.83, 0.0721], ["Se", 0.1782, 0.4961, 0.0078], ["Se", 0.1788, 0.4973, 0.1371], ["W", 0.5117, 0.3298, 0.0716], ["Se", 0.1774, 0.9954, 0.0076], ["Se", 0.1812, 0.9971, 0.1355], ["W", 0.6775, 0.6631, 0.073], ["Se", 0.345, 0.3305, 0.0075], ["Se", 0.345, 0.3294, 0.1361], ["W", 0.8446, 0.9973, 0.073], ["Se", 0.5126, 0.6635, 0.0078], ["Se", 0.511, 0.6636, 0.1371], ["W", 0.678, 0.1625, 0.0721], ["Se", 0.3453, 0.8287, 0.0069], ["Se", 0.3452, 0.8307, 0.1365], ["W", 0.846, 0.4967, 0.0725], ["Se", 0.5128, 0.1637, 0.0069], ["Se", 0.511, 0.163, 0.1361], ["W", 0.0127, 0.829, 0.0727], ["Se", 0.6794, 0.498, 0.008], ["Se", 0.6781, 0.4959, 0.1363], ["W", 0.012, 0.33, 0.0726], ["Se", 0.6793, 0.9964, 0.0075], ["Se", 0.6769, 0.9963, 0.1372], ["O", 0.7616, 0.5107, 0.6445], ["B", 0.1112, 0.2188, 0.4522], ["B", 0.614, 0.492, 0.2891], ["O", 0.6195, 0.8577, 0.5913], ["O", 0.2739, 0.2458, 0.6645], ["O", 0.392, 0.415, 0.5523], ["O", 0.7796, 0.6002, 0.7939], ["La", 0.1285, 0.4981, 0.4428], ["B", 0.3612, 0.4974, 0.3528], ["B", 0.4818, 0.0826, 0.495], ["La", 0.1747, 0.27, 0.5717], ["O", 0.4869, 0.1123, 0.4445], ["B", 0.8537, 0.6784, 0.2917], ["O", 0.6923, 0.6105, 0.7109], ["O", 0.4527, 0.5226, 0.7988], ["O", 0.1151, 0.2773, 0.404], ["La", 0.4281, 0.5379, 0.7004], ["B", 0.7052, 0.2273, 0.7801], ["La", 0.006, 0.7103, 0.6359], ["O", 0.5255, 0.0078, 0.3705], ["O", 0.2364, 0.1115, 0.5403], ["O", 0.8835, 0.8256, 0.6254], ["O", 0.3343, 0.8094, 0.272], ["O", 0.2175, 0.9849, 0.8754], ["B", 0.0802, 0.5467, 0.3372], ["B", 0.0541, 0.0967, 0.7807], ["O", 0.1587, 0.8563, 0.2825], ["O", 0.6987, 0.9146, 0.7677], ["B", 0.7681, 0.0101, 0.3336], ["B", 0.9964, 0.0279, 0.3465], ["O", 0.3544, 0.7155, 0.4863], ["B", 0.5833, 0.8352, 0.7506], ["O", 0.6192, 0.231, 0.3402], ["O", 0.9068, 0.0624, 0.3278], ["O", 0.3517, 0.8691, 0.4261], ["O", 0.1716, 0.657, 0.366], ["La", 0.0322, 0.3864, 0.7784], ["B", 0.2984, 0.9106, 0.2703], ["O", 0.9337, 0.7057, 0.7254], ["La", 0.4467, 0.7659, 0.352], ["B", 0.0576, 0.4556, 0.6639], ["O", 0.3336, 0.5424, 0.3978], ["O", 0.6443, 0.272, 0.7471], ["O", 0.6762, 0.8828, 0.3431], ["O", 0.5121, 0.1679, 0.5352], ["O", 0.2686, 0.5555, 0.8202], ["O", 0.3834, 0.0378, 0.2599], ["B", 0.8037, 0.6385, 0.7435], ["O", 0.0576, 0.7077, 0.4819], ["B", 0.9277, 0.9504, 0.6194], ["O", 0.783, 0.8813, 0.8993], ["O", 0.4709, 0.2286, 0.6433], ["O", 0.8961, 0.2978, 0.8641], ["O", 0.7693, 0.4103, 0.889], ["O", 0.096, 0.6103, 0.8209], ["O", 0.5906, 0.4439, 0.3373], ["O", 0.3721, 0.2106, 0.8446], ["La", 0.0224, 0.7827, 0.8134], ["B", 0.6006, 0.9461, 0.6113], ["B", 0.1898, 0.0674, 0.4925], ["O", 0.519, 0.4058, 0.2515], ["O", 0.7913, 0.3472, 0.5743], ["B", 0.0992, 0.4781, 0.5746], ["O", 0.1544, 0.9373, 0.477], ["O", 0.9463, 0.3914, 0.6928], ["O", 0.9819, 0.9711, 0.8005], ["O", 0.3142, 0.7686, 0.8551], ["O", 0.9746, 0.0753, 0.614], ["B", 0.2225, 0.646, 0.8331], ["O", 0.1773, 0.9494, 0.6677], ["O", 0.3519, 0.6222, 0.6322], ["O", 0.7989, 0.1946, 0.767], ["La", 0.5576, 0.3812, 0.8048], ["O", 0.3217, 0.0254, 0.3752], ["La", 0.102, 0.8224, 0.3872], ["B", 0.2712, 0.6737, 0.6437], ["O", 0.4897, 0.7132, 0.8498], ["O", 0.1107, 0.0173, 0.2463], ["La", 0.7144, 0.2768, 0.6594], ["O", 0.6728, 0.2305, 0.8336], ["O", 0.0381, 0.1973, 0.8032], ["O", 0.0198, 0.538, 0.5727], ["O", 0.544, 0.9353, 0.8697], ["O", 0.7264, 0.6027, 0.2698], ["O", 0.4672, 0.7535, 0.7337], ["O", 0.5808, 0.0366, 0.6315], ["O", 0.6306, 0.4426, 0.4591], ["B", 0.4203, 0.0107, 0.4035], ["O", 0.9835, 0.4368, 0.3617], ["La", 0.5848, 0.4018, 0.5494], ["La", 0.3429, 0.007, 0.5949], ["O", 0.92, 0.7637, 0.8984], ["O", 0.1712, 0.1401, 0.4541], ["B", 0.6279, 0.1179, 0.345], ["O", 0.4576, 0.3428, 0.7206], ["B", 0.1987, 0.9437, 0.7156], ["B", 0.1949, 0.2437, 0.7085], ["La", 0.7692, 0.4357, 0.3853], ["B", 0.9126, 0.596, 0.4818], ["O", 0.7373, 0.1136, 0.3268], ["O", 0.1354, 0.1257, 0.7364], ["B", 0.407, 0.5934, 0.8232], ["B", 0.8502, 0.821, 0.9023], ["O", 0.8499, 0.5622, 0.5363], ["O", 0.1349, 0.1349, 0.3407], ["O", 0.5754, 0.5481, 0.6313], ["B", 0.8807, 0.4711, 0.5588], ["B", 0.4473, 0.8036, 0.8593], ["O", 0.0618, 0.254, 0.4918], ["B", 0.2619, 0.1248, 0.8706], ["O", 0.1046, 0.5554, 0.2837], ["B", 0.6986, 0.5791, 0.469], ["O", 0.6435, 0.631, 0.5021], ["O", 0.9743, 0.914, 0.3675], ["La", 0.4051, 0.2068, 0.3162], ["O", 0.0776, 0.3982, 0.6193], ["B", 0.065, 0.8882, 0.2637], ["O", 0.4321, 0.5796, 0.3141], ["O", 0.2202, 0.9234, 0.7614], ["O", 0.1881, 0.3561, 0.7181], ["O", 0.302, 0.355, 0.3447], ["B", 0.1806, 0.2568, 0.3628], ["B", 0.68, 0.5599, 0.6598], ["O", 0.1861, 0.4885, 0.5393], ["B", 0.1064, 0.825, 0.51], ["B", 0.7879, 0.3132, 0.8646], ["La", 0.8205, 0.0524, 0.8384], ["O", 0.4276, 0.9444, 0.5115], ["B", 0.3769, 0.8383, 0.4747], ["O", 0.836, 0.6472, 0.4522], ["O", 0.8981, 0.642, 0.3335], ["O", 0.2784, 0.7876, 0.6278], ["B", 0.4068, 0.2696, 0.6767], ["La", 0.4644, 0.6403, 0.5455], ["O", 0.1509, 0.5888, 0.6756], ["O", 0.9323, 0.7953, 0.2624], ["O", 0.9136, 0.4816, 0.4609], ["O", 0.1767, 0.1595, 0.8965], ["O", 0.1171, 0.8382, 0.5613], ["H", 0.0377, 0.0335, 0.2382], ["H", 0.0432, 0.473, 0.2663], ["H", 0.2523, 0.7197, 0.2712], ["H", 0.5428, 0.4402, 0.2167], ["H", 0.8437, 0.4731, 0.9103], ["H", 0.2073, 0.2542, 0.8928], ["H", 0.5036, 0.9914, 0.8741], ["H", 0.1657, 0.9531, 0.9072]]}, "structure_after_r2scan": {"lattice_angstrom": [[11.424, 0.0, 0.0], [-5.712, 9.894, 0.0], [0.0, 0.0, 25.781]], "sites_fractional": [["W", 0.1785, 0.6235, 0.0762], ["Se", 0.8446, 0.2894, 0.012], ["Se", 0.845, 0.2903, 0.1414], ["W", 0.346, 0.9573, 0.0758], ["Se", 0.0115, 0.6231, 0.0114], ["Se", 0.0121, 0.6237, 0.1413], ["W", 0.1772, 0.1226, 0.0761], ["Se", 0.8432, 0.7891, 0.0135], ["Se", 0.8452, 0.7904, 0.1414], ["W", 0.3447, 0.457, 0.0768], ["Se", 0.0107, 0.1234, 0.0115], ["Se", 0.0115, 0.1241, 0.1411], ["W", 0.5117, 0.79, 0.0767], ["Se", 0.1786, 0.4566, 0.0115], ["Se", 0.1782, 0.4574, 0.1414], ["W", 0.512, 0.2898, 0.0767], ["Se", 0.1782, 0.9568, 0.0113], ["Se", 0.1798, 0.9563, 0.1403], ["W", 0.677, 0.6221, 0.0773], ["Se", 0.3455, 0.2905, 0.0121], ["Se", 0.343, 0.288, 0.141], ["W", 0.8443, 0.9576, 0.0768], ["Se", 0.5116, 0.6231, 0.012], ["Se", 0.5109, 0.6231, 0.142], ["W", 0.6775, 0.1232, 0.0767], ["Se", 0.3458, 0.79, 0.0113], ["Se", 0.3448, 0.7908, 0.141], ["W", 0.8449, 0.4569, 0.0765], ["Se", 0.5126, 0.1246, 0.0112], ["Se", 0.5109, 0.1228, 0.1416], ["W", 0.012, 0.7898, 0.0763], ["Se", 0.6776, 0.4569, 0.012], ["Se", 0.6789, 0.4561, 0.1417], ["W", 0.0119, 0.2905, 0.0765], ["Se", 0.6778, 0.9569, 0.0119], ["Se", 0.6776, 0.9569, 0.1418], ["O", 0.7922, 0.5252, 0.6509], ["B", 0.0854, 0.2115, 0.4518], ["B", 0.5767, 0.4891, 0.2908], ["O", 0.6179, 0.8688, 0.5827], ["O", 0.2928, 0.2691, 0.6612], ["O", 0.392, 0.4307, 0.5568], ["O", 0.8119, 0.6202, 0.7966], ["La", 0.0902, 0.4799, 0.4415], ["B", 0.3221, 0.4787, 0.3538], ["B", 0.4661, 0.0934, 0.4867], ["La", 0.1742, 0.2794, 0.5699], ["O", 0.4613, 0.117, 0.436], ["B", 0.8164, 0.6733, 0.2953], ["O", 0.7137, 0.6209, 0.7148], ["O", 0.4898, 0.5588, 0.7942], ["O", 0.0739, 0.2562, 0.4026], ["La", 0.4533, 0.5618, 0.6964], ["B", 0.7331, 0.2557, 0.7831], ["La", 0.0223, 0.7288, 0.6377], ["O", 0.4821, 0.9956, 0.3628], ["O", 0.2192, 0.109, 0.539], ["O", 0.8992, 0.8453, 0.6262], ["O", 0.3003, 0.7928, 0.276], ["O", 0.2558, 0.0145, 0.8751], ["B", 0.0447, 0.5311, 0.3375], ["B", 0.0892, 0.1259, 0.7811], ["O", 0.1225, 0.8374, 0.2819], ["O", 0.758, 0.938, 0.7667], ["B", 0.7235, 0.9882, 0.3295], ["B", 0.9527, 0.0121, 0.3449], ["O", 0.3644, 0.7337, 0.4765], ["B", 0.6458, 0.865, 0.7457], ["O", 0.5861, 0.2186, 0.3314], ["O", 0.862, 0.0404, 0.3222], ["O", 0.3173, 0.8721, 0.4236], ["O", 0.1312, 0.6407, 0.3678], ["La", 0.0596, 0.4104, 0.7779], ["B", 0.2627, 0.8921, 0.2705], ["O", 0.9577, 0.7373, 0.7269], ["La", 0.4095, 0.75, 0.3575], ["B", 0.071, 0.468, 0.664], ["O", 0.2956, 0.5199, 0.4001], ["O", 0.6588, 0.28, 0.7481], ["O", 0.6369, 0.8665, 0.3479], ["O", 0.4987, 0.1816, 0.5262], ["O", 0.3078, 0.5966, 0.8104], ["O", 0.3461, 0.0181, 0.2574], ["B", 0.8301, 0.66, 0.7464], ["O", 0.0484, 0.7014, 0.4815], ["B", 0.9391, 0.9698, 0.623], ["O", 0.8328, 0.9208, 0.9053], ["O", 0.4862, 0.2448, 0.6394], ["O", 0.9328, 0.3237, 0.8644], ["O", 0.8253, 0.4456, 0.9001], ["O", 0.1292, 0.6409, 0.8155], ["O", 0.5539, 0.4307, 0.3373], ["O", 0.4041, 0.2438, 0.8467], ["La", 0.0566, 0.8126, 0.8133], ["B", 0.605, 0.9595, 0.6039], ["B", 0.1663, 0.0612, 0.492], ["O", 0.4841, 0.409, 0.2515], ["O", 0.7846, 0.353, 0.5747], ["B", 0.1001, 0.4916, 0.573], ["O", 0.127, 0.9299, 0.4768], ["O", 0.9615, 0.3975, 0.6934], ["O", 0.0224, 0.0024, 0.8031], ["O", 0.3495, 0.8083, 0.8454], ["O", 0.9812, 0.0946, 0.6196], ["B", 0.259, 0.6834, 0.8245], ["O", 0.1905, 0.9762, 0.6645], ["O", 0.3637, 0.6426, 0.6316], ["O", 0.82, 0.213, 0.7715], ["La", 0.5814, 0.4072, 0.8007], ["O", 0.2843, 0.0225, 0.3708], ["La", 0.063, 0.8116, 0.3876], ["B", 0.2809, 0.6902, 0.6447], ["O", 0.5273, 0.7556, 0.8417], ["O", 0.0839, 0.0045, 0.2443], ["La", 0.7272, 0.2841, 0.6607], ["O", 0.7199, 0.2928, 0.8348], ["O", 0.0725, 0.2263, 0.8031], ["O", 0.0135, 0.5434, 0.5737], ["O", 0.5793, 0.9773, 0.8608], ["O", 0.6878, 0.6055, 0.2741], ["O", 0.5315, 0.7912, 0.7253], ["O", 0.5889, 0.052, 0.6244], ["O", 0.6212, 0.4575, 0.4578], ["B", 0.3847, 0.0086, 0.3972], ["O", 0.9455, 0.4194, 0.3605], ["La", 0.5826, 0.4126, 0.5492], ["La", 0.3493, 0.0208, 0.5907], ["O", 0.9726, 0.807, 0.9007], ["O", 0.1438, 0.1317, 0.4538], ["B", 0.5856, 0.1001, 0.3351], ["O", 0.4749, 0.3582, 0.7178], ["B", 0.2166, 0.9757, 0.7124], ["B", 0.2194, 0.2691, 0.7065], ["La", 0.7306, 0.4176, 0.3834], ["B", 0.9, 0.5979, 0.4812], ["O", 0.6873, 0.0845, 0.3151], ["O", 0.1641, 0.1522, 0.7353], ["B", 0.4453, 0.634, 0.8159], ["B", 0.9004, 0.8608, 0.9067], ["O", 0.8425, 0.5674, 0.5368], ["O", 0.0903, 0.1194, 0.3359], ["O", 0.6019, 0.5553, 0.6338], ["B", 0.8743, 0.4783, 0.5604], ["B", 0.483, 0.8452, 0.85], ["O", 0.0495, 0.2586, 0.4923], ["B", 0.2946, 0.1528, 0.872], ["O", 0.077, 0.5411, 0.2848], ["B", 0.6934, 0.5936, 0.4688], ["O", 0.6383, 0.6438, 0.5027], ["O", 0.9342, 0.9058, 0.3713], ["La", 0.3681, 0.1954, 0.3086], ["O", 0.0912, 0.4168, 0.6179], ["B", 0.0335, 0.8765, 0.2643], ["O", 0.3906, 0.5646, 0.3157], ["O", 0.2449, 0.9539, 0.7571], ["O", 0.2135, 0.3817, 0.7167], ["O", 0.2632, 0.3369, 0.3439], ["B", 0.1401, 0.2378, 0.3609], ["B", 0.7048, 0.5687, 0.664], ["O", 0.1832, 0.5042, 0.5355], ["B", 0.1, 0.8208, 0.5091], ["B", 0.8336, 0.3538, 0.8684], ["La", 0.8579, 0.0795, 0.8399], ["O", 0.4214, 0.9574, 0.5049], ["B", 0.3665, 0.8497, 0.4688], ["O", 0.8315, 0.6607, 0.454], ["O", 0.8594, 0.6292, 0.3354], ["O", 0.2852, 0.8044, 0.6306], ["B", 0.4241, 0.2882, 0.6731], ["La", 0.4563, 0.6532, 0.5393], ["O", 0.1615, 0.6018, 0.6765], ["O", 0.8988, 0.7925, 0.2678], ["O", 0.8867, 0.4788, 0.4588], ["O", 0.2049, 0.1807, 0.8984], ["O", 0.1295, 0.8377, 0.5594], ["H", 0.0117, 0.0243, 0.2395], ["H", 0.0192, 0.459, 0.2663], ["H", 0.2196, 0.7022, 0.2734], ["H", 0.4994, 0.4587, 0.2197], ["H", 0.9006, 0.4945, 0.9233], ["H", 0.2354, 0.2759, 0.898], ["H", 0.539, 0.0336, 0.8654], ["H", 0.1965, 0.9759, 0.9048]]}, "definitions": "The barrier for holes is the channel's valence edge less the insulator's, and that for electrons is the insulator's conduction edge less the channel's. By our own rule, the glass's valence edge passes over one filled level for every 20 anions, which in oxides usually puts it 0.2 to 0.7 eV under the highest, and with nitrogen can put it further. Its conduction edge passes over up to as many empty levels that are spread over fewer than ten atoms.", "run_times": ["r²SCAN and HSE06 on the channel in our DFT code, 2 runs (3 to 12 atoms): 24 to 45 s each on 16 vCPUs (AMD EPYC, Intel Xeon).", "melt, quench and vibrations of the glass with PET-MAD, 6 runs (115 atoms): 2,564 to 2,788 s each on 4 vCPUs (AMD EPYC).", "r²SCAN relaxation of the glass in our DFT code, 6 runs (115 atoms): 233 to 749 s each on 16 vCPUs (AMD EPYC).", "levels of the glass in our DFT code, once with HSE06 and twice with dielectric-dependent PBE0, 6 runs (115 atoms): 263 to 948 s each on 16 vCPUs (AMD EPYC, Intel Xeon).", "melt and quench of the film with PET-MAD, 16 runs (147 atoms): 2,411 to 3,089 s each on 4 vCPUs (AMD EPYC).", "relaxation of the sheet on the film with PET-MAD and D3, 16 runs (183 atoms): 415 to 739 s each on 4 vCPUs (AMD EPYC).", "r²SCAN+rVV10 relaxation of the stack in our DFT code, 16 runs (183 atoms): 76 to 324 s each on 16 vCPUs (AMD EPYC, Intel Xeon)."]}